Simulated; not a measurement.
{"formula": "MgSnGeO5", "space_group": "C2/c", "property": "spin–orbit splittings at the band edges", "method": {"name": "r²SCAN with spin–orbit coupling", "program": "dft", "known_error": "In our tests on 11 semiconductors with no atom heavier than tellurium, r²SCAN's split-off energies were typically 5% under the measured ones (in Carrier and Wei, arXiv:cond-mat/0403409), while its gaps are usually too narrow, and its spin splittings have had only one test against measurement (Sakano et al., arXiv:1205.3005)."}, "notes": ["The bands, and so the gap, were made self-consistent with spin–orbit coupling, with no atom moved.", "The crystal has an inversion, which with time reversal keeps every level twofold, so no band's spins are split.", "The remaining notes are on the crystal's structure and ground state.", "The gap in r²SCAN is typically 20 to 30% too narrow, by our tests."], "values": {"r²SCAN_gap_without_the_coupling_eV": 2.88, "r²SCAN_gap_with_the_coupling_eV": 2.88, "valence_top_at": "Γ", "conduction_bottom_at": "Γ", "valence_spin_splitting_meV": 0, "valence_spin_splitting_coefficient_α_eV_Å": 0, "conduction_spin_splitting_meV": 0, "conduction_spin_splitting_coefficient_α_eV_Å": 0}, "structure": {"cell": {"a": 6.518, "b": 8.742, "c": 7.263, "beta": 113.24}, "sites": [["Mg", "4e", 0, 0.3329, 0.25], ["Sn", "4a", 0, 0, 0], ["Ge", "4e", 0, 0.6787, 0.25], ["O", "4e", 0, 0.1021, 0.25], ["O", "8f", 0.1407, 0.2026, 0.644], ["O", "8f", 0.1679, 0.4517, 0.9278]], "relaxed_in": "r²SCAN", "starting_structure": "a calculated one from the Alexandria database"}, "ground_state": {"method": "r²SCAN", "program": "dft", "energy_above_hull_meV_per_atom": 105, "magnetic_order": "none"}, "notes_on_the_results": {"notes": ["Without the coupling, neither edge is a threefold level that lies clear of the other bands, so no split-off energy is given."]}, "run_times": {"this_property": ["r²SCAN+SOC single point with band energies (16 atoms, 48 k-points, with a search for the band edges over many further k-points): 13 s on 16 vCPUs (AMD EPYC)."]}}